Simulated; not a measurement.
{"formula": "Sr2YRuO6", "space_group": "P2_1/c", "property": "electronic permittivity and Born charges", "method": {"name": "HSE06 perturbation theory, with the ions held, on the structure from r²SCAN, in its magnetic order", "program": "dft", "known_error": "In our tests of HSE06 on 15 magnetic insulators, beside four in which it gave no value or didn't finish, the electronic permittivity was typically 6% from the measured one, and no crystal's mean error was much over 10%, except in two compounds of Eu, whose values were 20 and 51% too high, but no tested crystal had a moment on a 4d or 5d metal."}, "notes": ["The indices and the reflectance, at normal incidence, hold well below the gap and above the vibrations, and the polarisability is by Clausius and Mossotti's relation. A single permittivity is a mean over directions, and the single index and the reflectance follow from the mean electronic permittivity. The principal indices are listed lowest first, and the birefringence is their spread.", "Tensors have x along a and y in the plane of a and b, and a Born tensor is that of the atom at its site's listed position, with a row for each direction of the field. An element's sites are numbered in the structure's order.", "The structure's stability wasn't tested in HSE06.", "The remaining notes are on the crystal's structure and ground state.", "r²SCAN can choose the wrong magnetic order, or give one to a crystal that really has none."], "caution": "Some of these results are doubtful; see the notes after them.", "structure": {"cell": {"a": 5.767, "b": 5.808, "c": 9.969, "beta": 124.98}, "sites": [["Sr", "4e", 0.2585, 0.0338, 0.7508], ["Y", "2a", 0, 0, 0], ["Ru", "2d", 0.5, 0, 0.5], ["O", "4e", 0.1944, 0.0176, 0.2667], ["O", "4e", 0.2694, 0.6999, 0.0375], ["O", "4e", 0.3425, 0.2302, 0.0394]], "relaxed_in": "r²SCAN", "starting_structure": "a calculated one from the Materials Project"}, "values": {"electronic_permittivity": 4.77, "refractive_index": 2.18, "principal_refractive_indices": [2.176, 2.183, 2.194], "birefringence": 0.017, "reflectance_below_the_gap": 0.138, "electronic_polarisability_Å3_per_formula_unit": 18.2, "electronic_permittivity_tensor": [[4.75, 0, -0.02], [0, 4.76, 0], [-0.02, 0, 4.8]], "born_charges_e": [{"site": "Sr", "mean": 2.49, "tensor": [[2.52, -0.13, -0.1], [-0.17, 2.48, 0.07], [0.06, 0.13, 2.47]]}, {"site": "Y", "mean": 5.1, "tensor": [[5.08, -0.47, 0.7], [0.39, 5.1, 0.03], [-0.58, 0.16, 5.1]]}, {"site": "Ru", "mean": 6.13, "tensor": [[6.13, -0.19, -0.28], [0.08, 6.14, -0.08], [0.15, -0.05, 6.14]]}, {"site": "O1", "mean": -2.7, "tensor": [[-1.82, -0.01, -0.42], [-0.08, -1.63, 0.12], [-0.33, 0.09, -4.65]]}, {"site": "O2", "mean": -2.7, "tensor": [[-3.4, 1.49, 0.15], [1.44, -2.99, -0.12], [0.25, -0.12, -1.71]]}, {"site": "O3", "mean": -2.7, "tensor": [[-2.91, -1.4, 0.16], [-1.51, -3.48, 0.26], [0.24, 0.3, -1.72]]}]}, "ground_state": {"method": "r²SCAN", "program": "dft", "energy_above_hull_meV_per_atom": 0, "magnetic_order": "antiferromagnetic"}, "notes_on_the_results": {"notes": ["Where the gap without exact exchange is narrow or closed, as it is here, HSE06's electronic permittivity can be far off.", "The remaining notes are on the crystal's structure and ground state.", "Without a U, the gap in r²SCAN of a compound with moments on an open d shell can be several times too narrow.", "The ground state leaves out spin–orbit coupling, which is strong on Ru, and can change or remove the moments, and with them the order and any gap."]}, "run_times": {"this_property": ["HSE06 single point (20 atoms, 36 k-points, spin-polarised): 57 s on 16 vCPUs (AMD EPYC).", "HSE06 DFPT permittivity and Born charges with their ground state (20 atoms, 36 k-points, spin-polarised): 36 min on 32 vCPUs (AMD EPYC).", "Together these used 20 vCPU-hours."]}}